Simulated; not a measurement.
{"formula": "Ni7Zn2Ga3", "space_group": "Fmmm", "property": "relaxed structure and formation energy", "method": {"name": "r²SCAN", "program": "dft", "known_error": "On alloys and other crystals with few anions or none in our tests, it missed measured formation enthalpies by 0.05 eV per atom and volumes by 1.5% on average. Its competing phases and elements may have used any of our builds. Put on one zero, their energies agreed within 0.13 meV per atom in nine of ten, but about one magnetic run in fifty ended in another state."}, "notes": ["A learned potential took the relaxation's first steps, and DFT finished it. No distortion of lower symmetry was looked for, except any that an order of spins or orbitals brings, so the crystal may be unstable against one.", "The hull is built from a list of measured and predicted phases of these elements, in the same method. Most of those were relaxed by a learned potential and then loosely by DFT, which in a few left the potential's cell as it was.", "In our tests the cohesive energies of 22 transition metals missed by 0.4 eV per atom on average, and a compound carries its elements' errors in proportion.", "The states at the Fermi level are averaged over about 0.1 eV.", "A label such as Ni1 counts that element's sites, in the structure's order.", "The formation energy is relative to ferromagnetic fcc Ni, hcp Zn and α-Ga.", "Our list of phases has no other structure of this formula, so none was compared."], "structure": {"cell": {"a": 5.294, "b": 6.564, "c": 15.89}, "sites": [["Ni", "4a", 0, 0, 0], ["Ni", "8f", 0.25, 0.25, 0.25], ["Ni", "16j", 0.25, 0.25, 0.0821], ["Zn", "8i", 0, 0, 0.3325], ["Ga", "4b", 0, 0, 0.5], ["Ga", "8i", 0, 0, 0.1613]], "relaxed_in": "r²SCAN", "before_relaxation": {"source": "a calculated one from the Alexandria database", "space_group": "Fmmm", "cell": {"a": 5.344, "b": 6.733, "c": 15.983}, "sites": [["Ni", "4a", 0, 0, 0], ["Ni", "8f", 0.25, 0.25, 0.25], ["Ni", "16j", 0.25, 0.25, 0.0822], ["Zn", "8i", 0, 0, 0.3322], ["Ga", "4b", 0, 0, 0.5], ["Ga", "8i", 0, 0, 0.1609]]}}, "values": {"formation_energy_eV_per_atom": -0.31, "energy_above_hull_meV_per_atom": 17, "cohesive_energy_eV_per_atom": 3.98, "band_gap_eV": 0.0, "states_at_fermi_level_per_eV_per_atom": 0.42, "unenhanced_sommerfeld_coefficient_mJ_per_K2_per_mol_of_atoms": 0.98, "density_g_per_cm3": 9.03, "volume_Å3_per_atom": 11.5, "magnetic_order": "none", "dimensions_of_bonding": 3, "is_polar": false, "nearest_neighbours_Å": {"Ni–Ga": 2.46, "Ni–Ni": 2.48, "Ni–Zn": 2.48}, "neighbours": {"Ni1": "8 Ni at 2.48 Å and 4 Ga (2 at 2.56 and 2 at 2.65 Å) [cuboctahedron]", "Ni2": "4 Zn at 2.48 Å, 4 Ga at 2.54 Å and 4 Ni (2 at 2.65 and 2 at 2.67 Å) [cuboctahedron]", "Ni3": "4 Ga (2 at 2.46 and 2 at 2.48 Å), 6 Ni at 2.48 to 2.67 Å and 2 Zn at 2.51 Å [cuboctahedron]", "Zn": "8 Ni (4 at 2.48 and 4 at 2.51 Å) and 4 Ga (2 at 2.65, 1 at 2.66 and 1 at 2.72 Å) [cuboctahedron]", "Ga1": "10 Ni (8 at 2.48 and 2 at 2.65 Å) and 2 Zn at 2.66 Å [cuboctahedron]", "Ga2": "9 Ni (4 at 2.46, 4 at 2.54 and 1 at 2.56 Å) and 3 Zn (2 at 2.65 and 1 at 2.72 Å) [cuboctahedron]"}, "shortest_distances_of_other_pairs_Å": {"Ga–Ga": 3.68, "Zn–Zn": 3.73}, "lowest_mixture_of_other_formulas": [{"formula": "Ni5ZnGa2", "space_group": "Cmmm", "share_of_atoms": 0.469, "formation_energy_eV_per_atom": -0.32, "structure_is_by_analogy": true}, {"formula": "Ni13Ga9", "space_group": "C2/m", "share_of_atoms": 0.272, "formation_energy_eV_per_atom": -0.376, "structure_is_from": "the Materials Project"}, {"formula": "Ni6Zn5Ga", "space_group": "P2/m", "share_of_atoms": 0.259, "formation_energy_eV_per_atom": -0.286, "structure_is_from": "Alexandria"}], "energy_above_that_mixture_meV_per_atom": 17}, "notes_on_the_results": {"notes": ["The relaxed crystal is itself among the listed phases, one from Alexandria.", "No lower state came from starting with parallel or opposed spins."]}, "run_times": {"relaxation_and_ground_state": ["The learned potential PET-OMat, first guess at the structure, which DFT may not use (12 atoms): 11 s on 4 vCPUs (AMD EPYC).", "r²SCAN single point, 7 runs (12 atoms): from 15 s (252 k-points, light settings) to 29 s (252 k-points, spin-polarised, light settings) on 4 vCPUs (AMD EPYC), summing to 2.5 min.", "r²SCAN single point, 5 runs: from 11 s (12 atoms, 768 k-points) to 1.7 min (24 atoms, 192 k-points, spin-polarised, light settings) on 16 vCPUs, summing to 3.2 min.", "r²SCAN relaxation (12 atoms, 252 k-points, 6 steps): 15 s on 16 vCPUs (AMD EPYC).", "r²SCAN single point with band energies (12 atoms, 320 k-points, bands at 285 k-points): 17 s on 16 vCPUs (AMD EPYC).", "Together these used 70 vCPU-minutes."]}}